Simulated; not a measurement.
{"formula": "C11H13N3O9Zn", "space_group": "P-1", "property": "Bader charges", "method": {"name": "r²SCAN+rVV10, with Bader's analysis of the density", "program": "our DFT code", "known_error": "In our tests on over 100 crystals, our DFT code's and VASP's mean charges of an element differed by 0.01 e in the median, and by about 0.3 e at most, in perchlorates, where our DFT code's match a calculation with all the electrons."}, "notes": ["Sites are numbered by element in the order of the structure's list, and are given only where an element's atoms differ by 0.05 e or more.", "A Bader charge is not an oxidation state: in a salt it's usually smaller, and in an alloy it also counts how the atoms share the space.", "Our own script averages the atoms' charges, and gives any maximum of the density on a bond between two like atoms of a non-metal or metalloid to those atoms.", "The remaining notes are on the crystal's structure and ground state.", "The gap in r²SCAN+rVV10 is typically 20 to 30% too narrow, by our tests."], "structure": {"cell": {"a": 7.397, "b": 9.653, "c": 10.677, "alpha": 83, "beta": 74.62, "gamma": 71.84}, "sites": [["N", "2i", 0.0704, 0.416, 0.3218], ["N", "2i", 0.1715, 0.351, 0.4123], ["N", "2i", 0.3787, 0.422, 0.2541], ["H", "2i", 0.1205, 0.836, 0.4829], ["H", "2i", 0.1114, 0.9886, 0.1989], ["H", "2i", 0.1031, 0.2987, 0.4923], ["H", "2i", 0.1023, 0.0357, 0.5848], ["H", "2i", 0.1141, 0.2629, 0.8521], ["H", "2i", 0.1645, 0.7778, 0.3447], ["H", "2i", 0.1668, 0.5154, 0.1391], ["H", "2i", 0.1756, 0.5251, 0.6832], ["H", "2i", 0.1915, 0.8844, 0.6553], ["H", "2i", 0.3314, 0.3693, 0.6784], ["H", "2i", 0.3621, 0.9794, 0.446], ["H", "2i", 0.4665, 0.3084, 0.4249], ["H", "2i", 0.4716, 0.1634, 0.1548], ["Zn", "2i", 0.3909, 0.5152, 0.8461], ["C", "2i", 0.0843, 0.7505, 0.8963], ["C", "2i", 0.0925, 0.1378, 0.0332], ["C", "2i", 0.1715, 0.0067, 0.0963], ["C", "2i", 0.1741, 0.161, 0.9018], ["C", "2i", 0.1998, 0.4583, 0.2276], ["C", "2i", 0.3267, 0.8972, 0.0284], ["C", "2i", 0.3322, 0.0539, 0.834], ["C", "2i", 0.3559, 0.3545, 0.3711], ["C", "2i", 0.408, 0.7572, 0.0987], ["C", "2i", 0.407, 0.921, 0.8972], ["C", "2i", 0.4199, 0.086, 0.6959], ["O", "2i", 0.0611, 0.8006, 0.4257], ["O", "2i", 0.1485, 0.6323, 0.9602], ["O", "2i", 0.1677, 0.7737, 0.7814], ["O", "2i", 0.201, 0.9387, 0.5702], ["O", "2i", 0.3086, 0.4718, 0.6948], ["O", "2i", 0.3573, 0.7472, 0.2199], ["O", "2i", 0.3513, 0.1984, 0.6355], ["O", "2i", 0.4215, 0.016, 0.3574], ["O", "2i", 0.4684, 0.348, 0.9687]], "relaxed_in": "r²SCAN+rVV10", "starting_structure": "a measured one from the Crystallography Open Database"}, "values": {"mean_charges_e": {"N": -1.0, "H": 0.44, "Zn": 1.36, "C": 0.66, "O": -1.26}, "charges_of_unlike_sites_e": {"N1": -0.78, "N2": -0.89, "N3": -1.32, "H1": 0.63, "H2": 0.09, "H3": 0.56, "H4": 0.63, "H5": 0.1, "H6": 0.65, "H7": 0.19, "H8": 0.64, "H9": 0.66, "H10": 0.64, "H11": 0.66, "H12": 0.19, "H13": 0.11, "C1": 1.71, "C2": 0.0, "C3": -0.02, "C4": -0.02, "C5": 1.07, "C6": 0.0, "C7": 0.0, "C8": 1.13, "C9": 1.71, "C10": -0.01, "C11": 1.67, "O1": -1.27, "O2": -1.25, "O3": -1.28, "O4": -1.29, "O5": -1.26, "O6": -1.28, "O7": -1.27, "O8": -1.23, "O9": -1.25}, "mean_basin_volumes_Å3": {"N": 13.9, "H": 3.3, "Zn": 10.5, "C": 8.4, "O": 17.1}}, "ground_state": {"method": "r²SCAN+rVV10", "program": "our DFT code", "energy_above_hull_meV_per_atom": 154, "magnetic_order": "none"}, "notes_on_the_results": {"notes": ["The basins leave out 2% of the cell, where the density is under 0.001 electrons per bohr³.", "The remaining notes are on the crystal's structure and ground state.", "Its volume ends 6% smaller than in the measured structure from which it began. The calculation leaves out thermal and zero-point expansion."]}, "run_times": {"this_property": ["Our DFT code, r²SCAN+rVV10 single point with Bader charges (74 atoms, 60 k-points): 55 s on 16 vCPUs (AMD EPYC)."]}}